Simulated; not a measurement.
{"formula": "Ga2SbAs", "space_group": "I-42d", "property": "band gap", "method": {"name": "HSE06, without phonons or spin–orbit coupling, but for the values that name the coupling", "program": "dft", "known_error": "In our tests on 150 semiconductors to which it gave 1 to 4 eV, HSE06 missed the measured gap by 0.3 eV on average, and was up to about 1 eV too narrow in ionic ones."}, "notes": ["The change that spin–orbit coupling makes to the gap is from HSE06 made self-consistent with it.", "In our tests on 16 gaps under 4 eV, HSE06 with the coupling was 0.2 eV narrower than measured on average, and it can be 1 eV narrower in an ionic crystal."], "structure": {"cell": {"a": 5.88, "c": 11.716}, "sites": [["Ga", "8d", 0.2749, 0.25, 0.125], ["Sb", "4a", 0, 0, 0], ["As", "4b", 0, 0, 0.5]], "relaxed_in": "r²SCAN+rVV10", "starting_structure": "a calculated one from the Alexandria database"}, "values": {"band_gap_eV": 1.07, "gap_type": "direct", "valence_top_at": "Γ", "conduction_bottom_at": "Γ", "least_direct_gap_eV": 1.07, "band_gap_with_spin_orbit_eV": 0.9, "least_direct_gap_with_spin_orbit_eV": 0.9}, "measured": ["Measured on GaAs0.5Sb0.5 (alloy, F-43m): band gap 0.81 eV."], "ground_state": {"method": "r²SCAN+rVV10", "program": "dft", "energy_above_hull_meV_per_atom": 16, "band_gap_eV": 0.69, "band_gap_with_spin_orbit_eV": 0.54, "magnetic_order": "none"}, "run_times": {"this_property": ["HSE06 single point with band energies (8 atoms, 75 k-points, bands at 3 k-points): 40 s on 16 vCPUs (AMD EPYC).", "HSE06 single point (8 atoms, 16 k-points): 22 s on 16 vCPUs (Intel Xeon).", "HSE06+SOC single point (8 atoms, 16 k-points): 71 s on 16 vCPUs (Intel Xeon).", "Together these used 35 vCPU-minutes."]}}